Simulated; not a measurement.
{"formula": "Li3SbS4", "space_group": "Pmn2_1", "property": "refractive index and optical absorption", "method": {"name": "r²SCAN by independent particles, moved to HSE06's gap, without excitons, local fields, phonons or spin–orbit coupling", "program": "dft", "known_error": "In our tests on 54 crystals with direct gaps over 1.2 eV, it missed the refractive index measured below the gap by 3% on average, while Abbe numbers were about a quarter too high, and absorption near the edge was often only half the measured."}, "notes": ["If p, d or f levels of Sb form a band edge, spin–orbit coupling mixes them, which can brighten a weak or forbidden transition, though not one that parity forbids.", "The onsets share the error of HSE06's gap. In our tests on 150 semiconductors to which it gave 1 to 4 eV, HSE06 missed the measured gap by 0.3 eV on average, and was up to about 1 eV too narrow in ionic ones.", "Coordinates of k are in the reciprocal axes of the conventional cell.", "The remaining notes are on the crystal's structure and ground state.", "The gap in r²SCAN is typically 20 to 30% too narrow, by our tests."], "values": {"refractive_index_at_long_wavelengths": 2.1, "electronic_permittivity": 4.39, "refractive_index_at_589_nm": 2.19, "refractive_index_at_589_nm_by_polarisation": {"along a": 2.17, "along b": 2.19, "along c": 2.2}, "birefringence_at_long_wavelengths": 0.022, "birefringence_at_589_nm": 0.026, "abbe_number": 16, "onset_of_direct_absorption_at_1_per_μm_eV": 3.5, "onset_above_band_gap_eV": 0.15, "onset_of_direct_absorption_at_10_per_μm_eV": 3.69, "direct_absorption_at_589_nm_per_μm": 0, "efficiency_of_an_ideal_solar_cell_0.5_μm_thick_by_direct_absorption_percent": 1.2}, "structure": {"cell": {"a": 7.972, "b": 6.857, "c": 6.423}, "sites": [["Li", "2a", 0, 0.155, 0], ["Li", "4b", 0.2463, 0.3265, 0.4953], ["Sb", "2a", 0, 0.828, 0.4925], ["S", "2a", 0, 0.1496, 0.6155], ["S", "2a", 0, 0.8199, 0.1269], ["S", "4b", 0.2407, 0.6669, 0.6135]], "relaxed_in": "r²SCAN", "starting_structure": "a calculated one from the Materials Project"}, "ground_state": {"method": "r²SCAN", "program": "dft", "energy_above_hull_meV_per_atom": 0, "magnetic_order": "none"}, "notes_on_the_results": {"notes": ["Every transition is moved up by 0.75 eV, which makes the least direct gap 3.42 eV, as in HSE06. The band gap in HSE06 is 3.36 eV, and without phonons nothing is absorbed between the two.", "The transition across r²SCAN's least direct gap, at the zone-boundary point k = (0, 0.5, 0), is forbidden or nearly so: its Kane energy 2|p|²/m is under 0.01 eV. The first transition at that point whose mean Kane energy is 1 eV or more lies 2.69 eV higher.", "The polarisations' onsets lie close together: their spread, from where one reaches 1 per μm to where all do, is 0.04 eV.", "Up to 10 eV, the mean ε₂, smoothed by 0.1 eV, has peaks of 3.0 at 4.2 eV, 8.7 at 6.9 eV and 7.8 at 9.1 eV."]}, "run_times": {"this_property": ["HSE06 single point with band energies (16 atoms, 36 k-points, bands at 7 k-points): 47 s on 16 vCPUs (AMD EPYC).", "r²SCAN single point with independent-particle optics (16 atoms, 48 k-points, 24-point k-mesh for the optics, 115 bands, k·p interpolation between the k-points): 72 s on 4 vCPUs (Intel Xeon).", "r²SCAN single point with independent-particle optics (16 atoms, 48 k-points, 1 k-point for the optics, 31 empty bands): 45 s on 4 vCPUs (Intel Xeon).", "Together these used 20 vCPU-minutes."]}}